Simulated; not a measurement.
{"material": "Si/Si₀.₃₇₅Ge₀.₅₉₃₇₅Sn₀.₀₃₁₂₅ on Si₀.₈₇₅Ge₀.₁₂₅(001)", "family": "junctions of silicon, germanium and tin", "design": {"substrate": "Si0.875Ge0.125", "face": "001", "first": "Si", "second": "Si0.375Ge0.59375Sn0.03125"}, "junction": "Si/Si₀.₃₇₅Ge₀.₅₉₃₇₅Sn₀.₀₃₁₂₅ on Si₀.₈₇₅Ge₀.₁₂₅(001)", "substrate": "Si0.875Ge0.125", "face": "001", "method": "VASP. Each layer is strained to the substrate's lattice and relaxed in r²SCAN+rVV10. Its band edges are HSE06's, plus the shift that spin–orbit coupling gives the valence edge in r²SCAN. A superlattice of the two, relaxed in r²SCAN, lines them up. An alloy's conduction edge is the centre of its lowest unfolded valley. Its valence edge comes from the centre of its cell's three top levels, split again by the standard three-band formula, with its parents' calculated splitting under this strain and the cell's own strength of spin–orbit coupling.", "check_against_measurements": {"summary": "Against 19 measured junctions on (001), the barrier for holes missed by 0.10 eV on average, which passed narrowly. Most were measured by only one laboratory each, 17 have pure silicon as one side, and only three differ in tin, by up to 10%. The four barriers for electrons all join silicon to alloys with at most 35% germanium, so those in germanium-rich or tin alloys are unchecked, as are junctions of germanium with its tin alloys, the (110) face and the gaps.", "properties": {"barrier for holes": {"bar": "met", "least_change_taken_as_resolved": "0.2 eV"}, "barrier for electrons": {"bar": "missed, with only four measured junctions against the six needed, though those were 0.05 eV off on average", "least_change_taken_as_resolved": "0.2 eV"}}}, "limits": "The atoms are at rest and the interfaces abrupt. Each layer is taken as coherent and uniform, whether or not it could be grown so. This method's gaps are mostly too small, by up to about 0.3 eV in cubic III–V compounds, 0.5 in cubic II–VI ones and 0.9 in ZnO, so it can close a narrow gap that is really open. Against the centre of the top levels in cells of 256 atoms, in r²SCAN without spin–orbit coupling, an alloy's valence edge was mostly within 0.04 eV, but up to 0.12 too low in alloys of very unlike anions, whose highest, partly localised level lay up to 0.18 above it. The small cell also mixes the valleys, so the conduction edge can lie 0.3 eV above the cell's lowest level, and is then uncertain by about 0.1.", "definition": "A barrier is the step in energy that a carrier meets in passing from the first layer into the second, as the mean of the superlattice's two interfaces. For electrons it is the second layer's conduction edge less the first's, and for holes the first layer's valence edge less the second's.", "barriers_eV": {"HSE06": {"electrons": 0.283, "holes": -0.611}, "HSE06 with spin–orbit coupling": {"electrons": 0.283, "holes": -0.683}}, "alignment_as_calculated": "of type II, with electrons in the first layer and holes in the second, whose edges lie 0.36 eV apart", "first_layer": {"material": "Si", "cell": "four atoms", "unstrained_a_by_Vegards_law_A": 5.432, "mean_strain_in_plane_percent": 0.5, "strain_along_growth_axis_percent": -0.37, "mean_tensile_stress_in_plane_GPa": 0.9, "mean_bond_lengths_A": {"Si–Si": 2.357}, "band_gap_eV": {"HSE06": 1.053, "HSE06 with spin–orbit coupling": 1.047}, "HSE06_valleys_above_conduction_edge_eV": {"Δ": [0.08, 0.08, -0.0], "X": [0.23, 0.23, 0.16], "L": [1.11, 1.11, 1.11, 1.11], "Γ": [2.2]}, "r2SCAN_splitting_of_top_two_valence_bands_eV": 0.054, "structure_before_relaxing": {"cell_A": [[3.86, 0.0, 0.0], [0.0, 3.86, 0.0], [0.0, 0.0, 5.407]], "symbols": ["Si", "Si", "Si", "Si"], "positions_A": [[0.0, 0.0, 0.676], [1.93, 0.0, 2.028], [1.93, 1.93, 3.379], [0.0, 1.93, 4.731]]}, "structure_after_relaxing": {"cell_A": [[3.86, 0.0, 0.0], [0.0, 3.86, 0.0], [0.0, 0.0, 5.412]], "symbols": ["Si", "Si", "Si", "Si"], "positions_A": [[-0.0, -0.0, 0.676], [1.93, -0.0, 2.029], [1.93, 1.93, 3.382], [0.0, 1.93, 4.735]]}}, "second_layer": {"material": "Si0.375Ge0.59375Sn0.03125", "cell": "one special quasirandom structure of 32 atoms", "unstrained_a_by_Vegards_law_A": 5.596, "mean_strain_in_plane_percent": -2.45, "strain_along_growth_axis_percent": 1.61, "mean_tensile_stress_in_plane_GPa": -3.9, "mean_bond_lengths_A": {"Ge–Ge": 2.42, "Ge–Sn": 2.54, "Si–Ge": 2.377, "Si–Si": 2.351, "Si–Sn": 2.495}, "band_gap_eV": {"HSE06": 0.724, "HSE06 with spin–orbit coupling": 0.647}, "HSE06_valleys_above_conduction_edge_eV": {"Δ": [0.0, 0.0, 0.34], "X": [0.1, 0.1, 0.42], "L": [0.47, 0.45, 0.46, 0.45], "Γ": [1.39]}, "splitting_of_top_two_valence_bands_from_its_parents_under_this_strain_eV": 0.117, "small_cells_own_highest_level_above_the_valence_edge_eV": 0.003, "structure_before_relaxing": {"cell_A": [[7.72, 0.0, 0.0], [0.0, 7.72, 0.0], [0.0, 0.0, 11.456]], "symbols": ["Si", "Si", "Si", "Ge", "Ge", "Ge", "Si", "Ge", "Si", "Ge", "Ge", "Ge", "Si", "Ge", "Ge", "Ge", "Ge", "Si", "Si", "Si", "Ge", "Si", "Sn", "Ge", "Si", "Si", "Ge", "Ge", "Ge", "Ge", "Ge", "Ge"], "positions_A": [[0.0, 0.0, 0.716], [1.93, 0.0, 2.148], [1.93, 1.93, 3.58], [0.0, 1.93, 5.012], [0.0, 0.0, 6.444], [1.93, 0.0, 7.876], [1.93, 1.93, 9.308], [0.0, 1.93, 10.74], [0.0, 3.86, 0.716], [1.93, 3.86, 2.148], [1.93, 5.79, 3.58], [0.0, 5.79, 5.012], [0.0, 3.86, 6.444], [1.93, 3.86, 7.876], [1.93, 5.79, 9.308], [0.0, 5.79, 10.74], [3.86, 0.0, 0.716], [5.79, 0.0, 2.148], [5.79, 1.93, 3.58], [3.86, 1.93, 5.012], [3.86, 0.0, 6.444], [5.79, 0.0, 7.876], [5.79, 1.93, 9.308], [3.86, 1.93, 10.74], [3.86, 3.86, 0.716], [5.79, 3.86, 2.148], [5.79, 5.79, 3.58], [3.86, 5.79, 5.012], [3.86, 3.86, 6.444], [5.79, 3.86, 7.876], [5.79, 5.79, 9.308], [3.86, 5.79, 10.74]]}, "structure_after_relaxing": {"cell_A": [[7.72, 0.0, 0.0], [0.0, 7.72, 0.0], [0.0, 0.0, 11.372]], "symbols": ["Si", "Si", "Si", "Ge", "Ge", "Ge", "Si", "Ge", "Si", "Ge", "Ge", "Ge", "Si", "Ge", "Ge", "Ge", "Ge", "Si", "Si", "Si", "Ge", "Si", "Sn", "Ge", "Si", "Si", "Ge", "Ge", "Ge", "Ge", "Ge", "Ge"], "positions_A": [[0.014, 0.0, 0.785], [1.905, 0.019, 2.16], [1.946, 1.911, 3.545], [-0.005, 1.949, 4.934], [-0.005, -0.005, 6.386], [1.934, 0.036, 7.851], [1.921, 1.939, 9.28], [0.101, 1.925, 10.779], [-0.011, 3.861, 0.76], [1.933, 3.849, 2.137], [1.923, 5.817, 3.521], [0.017, 5.766, 4.964], [0.023, 3.859, 6.355], [1.902, 3.823, 7.819], [1.926, 5.781, 9.26], [-0.009, 5.797, 10.725], [3.846, -0.004, 0.781], [5.815, 0.032, 2.142], [5.774, 1.935, 3.523], [3.865, 1.92, 4.906], [3.864, 0.022, 6.36], [5.783, -0.079, 7.734], [5.8, 1.913, 9.236], [3.76, 1.958, 10.748], [3.872, 3.866, 0.757], [5.788, 3.827, 2.116], [5.8, 5.783, 3.502], [3.847, 5.795, 4.934], [3.835, 3.833, 6.332], [5.816, 3.937, 7.704], [5.794, 5.81, 9.22], [3.869, 5.767, 10.697]]}}, "superlattice_before_relaxing": {"cell_A": [[7.72, 0.0, 0.0], [0.0, 7.72, 0.0], [0.0, 0.0, 33.294]], "symbols": ["Si", "Si", "Si", "Si", "Si", "Si", "Si", "Si", "Si", "Si", "Si", "Si", "Si", "Si", "Si", "Si", "Si", "Si", "Si", "Si", "Si", "Si", "Si", "Si", "Si", "Si", "Si", "Si", "Si", "Si", "Si", "Si", "Si", "Si", "Si", "Si", "Si", "Si", "Si", "Si", "Si", "Si", "Si", "Si", "Si", "Si", "Si", "Si", "Si", "Si", "Si", "Ge", "Ge", "Ge", "Si", "Ge", "Si", "Ge", "Ge", "Ge", "Si", "Ge", "Ge", "Ge", "Ge", "Si", "Si", "Si", "Ge", "Si", "Sn", "Ge", "Si", "Si", "Ge", "Ge", "Ge", "Ge", "Ge", "Ge", "Si", "Si", "Si", "Ge", "Si", "Ge", "Ge", "Ge", "Ge", "Si", "Si", "Si", "Si", "Si", "Ge", "Ge"], "positions_A": [[0.0, 0.0, 0.676], [1.93, 0.0, 2.029], [1.93, 1.93, 3.382], [0.0, 1.93, 4.735], [0.0, 0.0, 6.088], [1.93, 0.0, 7.441], [1.93, 1.93, 8.794], [0.0, 1.93, 10.147], [0.0, 0.0, 11.5], [1.93, 0.0, 12.853], [1.93, 1.93, 14.206], [0.0, 1.93, 15.559], [0.0, 3.86, 0.676], [1.93, 3.86, 2.029], [1.93, 5.79, 3.382], [0.0, 5.79, 4.735], [0.0, 3.86, 6.088], [1.93, 3.86, 7.441], [1.93, 5.79, 8.794], [0.0, 5.79, 10.147], [0.0, 3.86, 11.5], [1.93, 3.86, 12.853], [1.93, 5.79, 14.206], [0.0, 5.79, 15.559], [3.86, 0.0, 0.676], [5.79, 0.0, 2.029], [5.79, 1.93, 3.382], [3.86, 1.93, 4.735], [3.86, 0.0, 6.088], [5.79, 0.0, 7.441], [5.79, 1.93, 8.794], [3.86, 1.93, 10.147], [3.86, 0.0, 11.5], [5.79, 0.0, 12.853], [5.79, 1.93, 14.206], [3.86, 1.93, 15.559], [3.86, 3.86, 0.676], [5.79, 3.86, 2.029], [5.79, 5.79, 3.382], [3.86, 5.79, 4.735], [3.86, 3.86, 6.088], [5.79, 3.86, 7.441], [5.79, 5.79, 8.794], [3.86, 5.79, 10.147], [3.86, 3.86, 11.5], [5.79, 3.86, 12.853], [5.79, 5.79, 14.206], [3.86, 5.79, 15.559], [0.014, 0.0, 17.021], [1.905, 0.019, 18.396], [1.946, 1.911, 19.781], [7.715, 1.949, 21.17], [7.715, 7.716, 22.621], [1.934, 0.036, 24.087], [1.921, 1.939, 25.516], [0.101, 1.925, 27.014], [7.709, 3.861, 16.996], [1.933, 3.849, 18.373], [1.923, 5.817, 19.757], [0.017, 5.766, 21.2], [0.023, 3.859, 22.59], [1.902, 3.823, 24.055], [1.926, 5.781, 25.496], [7.711, 5.797, 26.961], [3.846, 7.717, 17.017], [5.815, 0.032, 18.378], [5.774, 1.935, 19.759], [3.865, 1.92, 21.142], [3.864, 0.022, 22.595], [5.783, 7.641, 23.97], [5.8, 1.913, 25.472], [3.76, 1.958, 26.984], [3.872, 3.866, 16.993], [5.788, 3.827, 18.352], [5.8, 5.783, 19.738], [3.847, 5.795, 21.17], [3.835, 3.833, 22.568], [5.816, 3.937, 23.939], [5.794, 5.81, 25.456], [3.869, 5.767, 26.933], [0.014, 0.0, 28.393], [1.905, 0.019, 29.769], [1.946, 1.911, 31.153], [7.715, 1.949, 32.542], [7.709, 3.861, 28.368], [1.933, 3.849, 29.745], [1.923, 5.817, 31.129], [0.017, 5.766, 32.572], [3.846, 7.717, 28.389], [5.815, 0.032, 29.75], [5.774, 1.935, 31.131], [3.865, 1.92, 32.514], [3.872, 3.866, 28.365], [5.788, 3.827, 29.724], [5.8, 5.783, 31.11], [3.847, 5.795, 32.542]]}, "superlattice_after_relaxing": {"cell_A": [[7.72, 0.0, 0.0], [0.0, 7.72, 0.0], [0.0, 0.0, 33.294]], "symbols": ["Si", "Si", "Si", "Si", "Si", "Si", "Si", "Si", "Si", "Si", "Si", "Si", "Si", "Si", "Si", "Si", "Si", "Si", "Si", "Si", "Si", "Si", "Si", "Si", "Si", "Si", "Si", "Si", "Si", "Si", "Si", "Si", "Si", "Si", "Si", "Si", "Si", "Si", "Si", "Si", "Si", "Si", "Si", "Si", "Si", "Si", "Si", "Si", "Si", "Si", "Si", "Ge", "Ge", "Ge", "Si", "Ge", "Si", "Ge", "Ge", "Ge", "Si", "Ge", "Ge", "Ge", "Ge", "Si", "Si", "Si", "Ge", "Si", "Sn", "Ge", "Si", "Si", "Ge", "Ge", "Ge", "Ge", "Ge", "Ge", "Si", "Si", "Si", "Ge", "Si", "Ge", "Ge", "Ge", "Ge", "Si", "Si", "Si", "Si", "Si", "Ge", "Ge"], "positions_A": [[-0.011, 0.017, 0.683], [1.935, 0.013, 2.013], [1.932, 1.93, 3.386], [0.002, 1.932, 4.743], [0.001, -0.004, 6.09], [1.929, -0.002, 7.449], [1.93, 1.93, 8.805], [0.001, 1.929, 10.163], [0.003, -0.003, 11.519], [1.929, -0.005, 12.884], [1.926, 1.933, 14.23], [-0.009, 1.926, 15.581], [-0.005, 3.845, 0.686], [1.938, 3.849, 2.016], [1.937, 5.792, 3.362], [0.001, 5.79, 4.721], [0.001, 3.865, 6.091], [1.929, 3.863, 7.45], [1.93, 5.791, 8.806], [0.001, 5.791, 10.16], [0.001, 3.863, 11.514], [1.924, 3.864, 12.877], [1.924, 5.786, 14.25], [-0.006, 5.792, 15.619], [3.871, 0.041, 0.659], [5.785, 0.018, 2.033], [5.788, 1.933, 3.399], [3.857, 1.931, 4.746], [3.859, -0.002, 6.094], [5.79, -0.001, 7.448], [5.79, 1.93, 8.806], [3.859, 1.93, 10.166], [3.857, -0.003, 11.521], [5.791, -0.006, 12.87], [5.794, 1.928, 14.212], [3.87, 1.947, 15.562], [3.865, 3.822, 0.651], [5.783, 3.845, 2.026], [5.783, 5.79, 3.369], [3.858, 5.791, 4.733], [3.858, 3.864, 6.095], [5.791, 3.862, 7.449], [5.79, 5.791, 8.807], [3.859, 5.79, 10.162], [3.859, 3.863, 11.523], [5.796, 3.865, 12.872], [5.796, 5.792, 14.238], [3.866, 5.771, 15.589], [-0.007, 0.019, 16.968], [1.904, 0.042, 18.335], [1.947, 1.905, 19.758], [7.716, 1.948, 21.149], [7.718, 7.711, 22.6], [1.934, 0.036, 24.077], [1.92, 1.94, 25.512], [0.104, 1.925, 27.021], [7.692, 3.84, 16.948], [1.935, 3.813, 18.314], [1.922, 5.813, 19.682], [0.031, 5.764, 21.164], [0.027, 3.861, 22.569], [1.9, 3.822, 24.044], [1.926, 5.781, 25.491], [7.712, 5.798, 26.963], [3.867, 7.732, 16.969], [5.816, 0.028, 18.361], [5.773, 1.934, 19.737], [3.865, 1.917, 21.121], [3.861, 0.017, 22.576], [5.784, 7.639, 23.954], [5.801, 1.912, 25.466], [3.758, 1.96, 26.986], [3.89, 3.846, 16.938], [5.787, 3.827, 18.33], [5.801, 5.78, 19.718], [3.834, 5.794, 21.134], [3.831, 3.834, 22.546], [5.817, 3.938, 23.922], [5.795, 5.81, 25.448], [3.87, 5.767, 26.931], [0.02, -0.002, 28.407], [1.91, 0.008, 29.796], [1.95, 1.916, 31.163], [7.715, 1.933, 32.547], [7.711, 3.865, 28.378], [1.933, 3.861, 29.768], [1.926, 5.815, 31.192], [-0.019, 5.789, 32.612], [3.841, 7.715, 28.394], [5.811, 0.035, 29.753], [5.771, 1.935, 31.139], [3.866, 1.928, 32.536], [3.869, 3.87, 28.373], [5.788, 3.828, 29.732], [5.795, 5.788, 31.113], [3.879, 5.795, 32.601]]}, "run_times": ["r²SCAN+rVV10 relaxation of a strained layer in VASP, 2 runs (4 to 32 atoms): 70 to 1,322 s each on 16 vCPUs (AMD EPYC).", "r²SCAN and HSE06 levels of a strained layer in VASP, 2 runs (4 to 32 atoms): 25 to 2,016 s each on 16 vCPUs (AMD EPYC, Intel Xeon).", "r²SCAN levels of a strained layer, without and with spin–orbit coupling, in VASP, 2 runs (4 to 32 atoms): 23 to 594 s each on 16 vCPUs (AMD EPYC).", "r²SCAN relaxation of the superlattice in VASP (96 atoms): 610 s on 60 vCPUs (AMD EPYC)."]}